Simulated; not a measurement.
{"formula": "LaOF", "space_group": "P4/nmm", "property": "point defect", "of": {"defect": "Cl on O's site"}, "method": {"name": "HSE06 supercell at one k-point, with the atoms held where r²SCAN left them after a search in PBEsol, and corrected for its size", "program": "VASP 6.6.1, with our DFT code for the band gap and the permittivities, and pydefect 0.10.1 for the correction", "known_error": "Twenty donors' levels were 0.13 eV from measured ones on average, but the eight deeper than 0.1 eV were 0.3 off and the worst 1.2."}, "notes": ["Charges from +1 to −1 were calculated, in a supercell of 48 atoms whose images lie 10.0 Å apart. There, at one mean-value k-point, away from Γ, VASP relaxed eight defect structures with PBEsol, and then, with r²SCAN, the best at each charge that the defect held. A relaxation stops, often at its first step in the second functional, once it is predicted to gain under 4 meV more in the first or 8 meV in the second, and that gain is counted. One that runs out of steps may have up to 50 meV left. The size correction (after Kumagai and Oba) uses a static permittivity of 11.1 to 15.7 by axis.", "Only the nearest neighbours are listed, so longer bonds may be left out.", "The remaining notes are on the crystal's structure and ground state.", "The gap in r²SCAN is typically 20 to 30% too narrow, by our tests."], "caution": "Some of these results are doubtful; see the notes after them.", "structure": {"origin_choice": 2, "cell": {"a": 4.076, "c": 5.827}, "sites": [["La", "2c", 0.25, 0.25, 0.2156], ["O", "2a", 0.75, 0.25, 0], ["F", "2b", 0.75, 0.25, 0.5]], "relaxed_in": "r²SCAN", "starting_structure": "a calculated one from the Materials Project"}, "values": {"host_band_gap_eV": 6.36, "stable_charges": [1, 0, -1], "transition_levels": [{"charges": "+1/0", "above_valence_band_eV": 5.45, "below_conduction_band_eV": 0.92}, {"charges": "0/-1", "above_valence_band_eV": 5.7, "below_conduction_band_eV": 0.67}]}, "ground_state": {"method": "r²SCAN", "program": "our DFT code", "energy_above_hull_meV_per_atom": 0, "magnetic_order": "none"}, "notes_on_the_results": {"notes": ["VASP then ran HSE06 on four of the defect's structures and on the perfect cell, with the atoms held. Those are the states that were stable in r²SCAN or might become so, and the hybrid hasn't tested any other charge. The valence-band top is the perfect cell's highest level, moved by r²SCAN's step from its k-point to the true top, and the gap of 6.4 eV is HSE06's by our DFT code.", "As the Fermi level rises through the gap, the defect's charge goes from +1 to 0, then −1. (+1/0) lies 5.45 eV above the valence-band top and 0.92 eV below the conduction-band bottom. (0/−1) lies 5.70 eV above the valence-band top and 0.67 eV below the conduction-band bottom.", "Counting from the valence-band top, the study from r²SCAN's energies, in the same gap, has (+1/0) at 5.26 eV; (0/−1) at 5.53 eV.", "At a charge of +1, it has 4 La at 2.69 Å, 4 O at 2.89 Å and 2 F at 2.94 Å, where O had 4 La at 2.39 Å, 4 O at 2.88 Å and 2 F at 2.91 Å. At a charge of 0, with one unpaired electron and 37% of the atoms' spin on two La, it has 4 La at 2.69 to 2.72 Å, 4 O at 2.85 to 2.92 Å and 2 F at 2.91 to 2.97 Å, where O had 4 La at 2.39 Å, 4 O at 2.88 Å and 2 F at 2.91 Å. At a charge of −1, it has 4 La at 2.69 to 2.73 Å, 4 O at 2.82 to 2.93 Å and 2 F at 2.89 to 2.99 Å, where O had 4 La at 2.39 Å, 4 O at 2.88 Å and 2 F at 2.91 Å.", "Much of the conduction-band bottom lies on La, whose 4f levels r²SCAN misplaces, so the defect's levels are less sure than usual.", "HSE06 often makes so wide a gap too narrow, by a few tenths of an eV or, in the widest, by over 2 eV, so levels may lie further from one edge or both than is given, and one just inside the true gap may be missed."]}, "run_times": {"this_property": ["Our DFT code, r²SCAN single point (6 atoms, 96 k-points): 8 s on 4 vCPUs (Intel Xeon).", "Our DFT code, HSE06 single point with band energies (6 atoms, 64 k-points, bands at 4 k-points): 23 s on 16 vCPUs (AMD EPYC).", "Our DFT code, r²SCAN single point with band energies (6 atoms, 245 k-points, bands at 4 k-points): 9 s on 4 vCPUs (Intel Xeon).", "Our DFT code, r²SCAN DFPT Γ-point phonons, permittivity and Born charges with their ground state (6 atoms, 96 k-points, further k-points of its own for the field's response): 34 s on 4 vCPUs (Intel Xeon).", "pydefect, finite-size charge corrections, 13 runs: 2 to 3 s each on 4 vCPUs, summing to 31 s.", "Its runs, timed or not, include those on the perfect crystal, and the semilocal search for the defect's structures."]}}